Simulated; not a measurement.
{"formula": "C14H12CdN4O5S2", "space_group": "C2/c", "property": "Bader charges", "method": {"name": "r²SCAN+rVV10, with Bader's analysis of the density", "program": "our DFT code", "known_error": "In our tests on over 100 crystals, our DFT code's and VASP's mean charges of an element differed by 0.01 e in the median, and by about 0.3 e at most, in perchlorates, where our DFT code's match a calculation with all the electrons."}, "notes": ["Sites are numbered by element in the order of the structure's list, and are given only where an element's atoms differ by 0.05 e or more.", "A Bader charge is not an oxidation state: in a salt it's usually smaller, and in an alloy it also counts how the atoms share the space.", "Our own script averages the atoms' charges, and gives any maximum of the density on a bond between two like atoms of a non-metal or metalloid to those atoms.", "The remaining notes are on the crystal's structure and ground state.", "The gap in r²SCAN+rVV10 is typically 20 to 30% too narrow, by our tests."], "structure": {"cell": {"a": 24.252, "b": 9.835, "c": 7.176, "beta": 91.37}, "sites": [["Cd", "4c", 0.25, 0.25, 0], ["C", "8f", 0.0497, 0.1304, 0.3923], ["C", "8f", 0.0718, 0.3723, 0.3329], ["C", "8f", 0.0859, 0.2355, 0.3157], ["C", "8f", 0.1071, 0.4697, 0.2646], ["C", "8f", 0.1346, 0.2017, 0.2268], ["C", "8f", 0.1549, 0.4276, 0.1796], ["C", "8f", 0.2175, 0.0767, 0.6116], ["O", "4e", 0, 0.6389, 0.25], ["O", "8f", 0.0078, 0.1601, 0.4788], ["O", "8f", 0.0642, 0.0041, 0.3611], ["N", "8f", 0.1681, 0.2962, 0.1593], ["N", "8f", 0.2396, 0.0226, 0.0619], ["H", "8f", 0.0031, 0.2997, 0.6449], ["H", "8f", 0.0338, 0.4023, 0.3974], ["H", "8f", 0.0372, 0.0573, 0.923], ["H", "8f", 0.0969, 0.4235, 0.7742], ["H", "8f", 0.1469, 0.0966, 0.2103], ["H", "8f", 0.1837, 0.5, 0.1229], ["S", "8f", 0.1866, 0.2141, 0.6813]], "relaxed_in": "r²SCAN+rVV10", "starting_structure": "a measured one from the Crystallography Open Database"}, "values": {"mean_charges_e": {"Cd": 1.27, "C": 0.47, "O": -1.24, "N": -1.37, "H": 0.29, "S": 0.16}, "charges_of_unlike_sites_e": {"C1": 1.65, "C2": -0.02, "C3": 0.01, "C4": 0.0, "C5": 0.59, "C6": 0.53, "C7": 0.55, "N1": -1.33, "N2": -1.41, "H1": 0.61, "H2": 0.1, "H3": 0.66, "H4": 0.11, "H5": 0.13, "H6": 0.13}, "mean_basin_volumes_Å3": {"Cd": 15.5, "C": 9.6, "O": 17.8, "N": 16.5, "H": 4.5, "S": 30.7}}, "ground_state": {"method": "r²SCAN+rVV10", "program": "our DFT code", "energy_above_hull_meV_per_atom": 228, "magnetic_order": "none"}, "notes_on_the_results": {"notes": ["The remaining notes are on the crystal's structure and ground state.", "Its volume ends 6% smaller than in the measured structure from which it began. The calculation leaves out thermal and zero-point expansion."]}, "run_times": {"this_property": ["Our DFT code, r²SCAN+rVV10 single point with Bader charges (76 atoms, 48 k-points): 54 s on 16 vCPUs (AMD EPYC)."]}}